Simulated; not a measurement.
{"formula": "Fr2VCl6", "space_group": "I4/mmm", "property": "orbital make-up of the electronic states", "method": {"name": "r²SCAN+U+rVV10 (U = 1 eV on V), with Löwdin's projections of the states", "program": "our DFT code", "known_error": "In our tests on eleven compounds of Cr to Ni, VASP's U, which acts on other orbitals than our DFT code's, gave the d states 1 to 9 points more of the valence edge, in one made the lowest empty state another band's, and moved the d states' centre up by up to 0.4 eV and the anion's p down by up to 0.6 in the five where those were compared, while another choice of orbitals often changes a share by 10 to 60% of itself."}, "notes": ["Our DFT code projects the states on free atoms' orbitals, made orthogonal by Löwdin's method, and our own script averages over energy, so counts and shares are approximate.", "A shell's centre is the mean energy of the middle 80% of its filled states, over all its element's atoms, and its marks are the means around their 10% and 90% points. Its count includes its share of the bonds, so a formally empty shell has one too.", "Energies are from the valence-band top, and states are counted down to −17 eV. A shell may have gaps between its marks, so its centre is a mean and needn't be a level. Weight in a distant band can pull a mark far out, and the centre too.", "The U lowers the filled states of the shell that it acts on and raises the empty ones, so these figures depend on its size.", "The shares of the highest filled and the lowest empty state are means over any states that are degenerate with them. Those within 0.3 eV can differ, since a flatter band nearby can outweigh that state.", "The rest of the states lies in shells that aren't named, such as most elements' outer s, or in no orbital, as between the atoms. Most metals' empty p shells aren't projected on, so their neighbours' counts and shares take in part of that weight.", "The values leave out spin–orbit coupling.", "The remaining notes are on the crystal's structure and ground state.", "Nearly all the compounds of Fr from which the hull is built are copies of like elements' compounds, so a missing competing phase is likelier than usual.", "In our tests on five chlorides and bromides, the gap in r²SCAN with a U was up to 1.5 eV too narrow.", "r²SCAN+U+rVV10 can choose the wrong magnetic order, or give one to a crystal that really has none.", "A U can give moments to a compound with one d electron that really has none, as it does the metal SrVO₃, and VO₂, whose ions really pair.", "With a U, an order of the d orbitals can distort a crystal far more than it really does."], "caution": "The crystal's structure or ground state is in some doubt; see the notes after the results.", "structure": {"cell": {"a": 7.224, "c": 10.401}, "sites": [["Fr", "4d", 0, 0.5, 0.25], ["V", "2a", 0, 0, 0], ["Cl", "4e", 0, 0, 0.2252], ["Cl", "8h", 0.2268, 0.2268, 0]], "relaxed_in": "r²SCAN+U+rVV10 (U = 1 eV on V)", "starting_structure": "a guess, made by putting other elements into another crystal's structure, with its cell estimated from like compounds, by learned potentials and a fit to DFT's volumes"}, "values": {"filled_shells": {"V 3d": {"electrons_per_atom": 3.3, "centre_eV": -2.6, "lower_mark_eV": null, "upper_mark_eV": -0.2}, "Cl 3p": {"electrons_per_atom": 5.5, "centre_eV": -1.79, "lower_mark_eV": -3.4, "upper_mark_eV": -0.6}}, "shares_within_0.3_eV_of_the_valence_band_top_percent": {"V 3d": 55, "Cl 3p": 42, "the rest": 3}, "shares_within_0.3_eV_of_the_conduction_band_bottom_percent": {"V 3d": 77, "Cl 3p": 21, "the rest": 2}, "shares_of_the_highest_filled_state_percent": {"V 3d": 53, "Cl 3p": 45, "the rest": 2}, "shares_of_the_lowest_empty_state_percent": {"V 3d": 79, "Cl 3p": 17, "the rest": 4}, "other_spins_edge_below_the_valence_band_top_eV": 0.42, "other_spins_edge_above_the_conduction_band_bottom_eV": 0.82, "top_and_bottom_have_opposite_spins": false}, "ground_state": {"method": "r²SCAN+U+rVV10", "program": "our DFT code", "energy_above_hull_meV_per_atom": 0, "magnetic_order": "ferromagnetic", "kind_of_order_is_decided_in_this_method": false}, "notes_on_the_results": {"notes": ["Part of V 3d lies far down, among the s bands, which pull its lower mark down to −5.8 eV, so that isn't given as a value.", "The remaining notes are on the crystal's structure and ground state.", "The crystal's relaxation began in space group Fm-3m with 9 atoms in the primitive cell, and didn't keep that symmetry.", "The magnetic order is undecided, since the lowest states are too close to rank with confidence. The spins lie 7.2 Å or more apart and hardly couple, so they would be paramagnetic at all but the lowest temperatures.", "The gap depends on the order: in r²SCAN+U+rVV10 and on the same k-points, another state, with opposed spins and no net moment, has a gap that is 0.20 eV wider.", "The electrons with a U may settle in several states, and this is the lowest that a search found in this cell."]}, "run_times": {"this_property": ["Our DFT code, r²SCAN+U+rVV10 single point with density of states (9 atoms, 5×5×5 k-mesh, 11×11×11 k-mesh for the density of states, spin-polarised): 1.7 min on 16 vCPUs (Intel Xeon)."]}}